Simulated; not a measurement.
{"formula": "Ba4Ag3Ge20", "space_group": "Pm-3n", "property": "the elastic constants, and the bulk, shear and Young's moduli, in HSE06+D3", "method": {"name": "small strains in HSE06, starting from the crystal as relaxed in HSE06+D3", "program": "dft", "run_in": "HSE06+D3", "as_run": ["The DFT code strained the relaxed crystal in HSE06+D3. Its stresses are corrected for a coarse k-mesh by runs of r²SCAN+rVV10. r²SCAN has next to no gap there, so that correction is rough. In our tests on six metals, a third fewer k-points along each axis of the coarse mesh moved the bulk modulus by up to 1% and the shear modulus by up to 17%."], "by_quantity": ["elastic constant C₁₁, elastic constant C₁₂, elastic constant C₁₃, elastic constant C₃₃, elastic constant C₄₄, elastic constant C₆₆, isotropic Poisson's ratio, isotropic shear modulus, isotropic Young's modulus: HSE06+D3; perhaps far from converged in the k-mesh"], "in_general": "The crystal is relaxed in HSE06, with D3 dispersion if its ground state is in HSE06+D3 or has layers, chains or molecules, and strained slightly along each independent direction, in its magnetic order. Each cell's atoms are relaxed on a coarse k-mesh, and r²SCAN's change of stress on a fine one corrects for that, except in magnetic, correlated or nearly gapless insulators. The moduli are Hill's means at 0 K. The DFT code relaxes the crystal and each strained cell's atoms, and gives the stresses. Our own scripts combine them and fit the constants.", "caveats": ["A hybrid's shear constants of a metal may be far from converged on this k-mesh, and any instability may be the mesh's. In one test in PBE0, C₁₁ − C₁₂ ran from −29 to +86 GPa over five meshes.", "Those differ slightly, which adds to the error of any difference between the runs, and can by itself fail a check."]}, "caution": "Some of these results are doubtful; see the notes after them.", "values": {"bulk_modulus_in_HSE06+D3_in_GPa": 68, "shear_modulus_in_HSE06+D3_in_GPa": 28, "Young's_modulus_in_HSE06+D3_in_GPa": 73}, "structure": {"cell": {"a": 10.717}, "sites": [["Ba", "2a", 0, 0, 0], ["Ba", "6c", 0.25, 0, 0.5], ["Ag", "6d", 0.25, 0.5, 0], ["Ge", "16i", 0.1831, 0.1831, 0.1831], ["Ge", "24k", 0, 0.1154, 0.3068]], "relaxed_in": "HSE06+D3", "starting_structure": "a calculated one from the Materials Project"}, "notes_on_the_results": {"notes": ["The DFT code strained the relaxed crystal in HSE06+D3. Its stresses are corrected for a coarse k-mesh by runs of r²SCAN+rVV10. r²SCAN has next to no gap there, so that correction is rough. In our tests on six metals, a third fewer k-points along each axis of the coarse mesh moved the bulk modulus by up to 1% and the shear modulus by up to 17%.", "Elastic constants in GPa (atoms relaxed under strains of about 2%): C₁₁ = 95.4, C₁₂ = 54.1, C₄₄ = 33.7.", "A polycrystal, by Hill's mean: bulk modulus 67.9 GPa, shear modulus 27.7 GPa, Young's modulus 73.1 GPa, Poisson's ratio 0.32.", "A strain moves atoms by up to 0.09 Å, so a constant may depend on the strain's size.", "Held at HSE06+D3's lattice and not its own, and with its atoms relaxed, r²SCAN+rVV10 gives a bulk modulus of 73.4 GPa and a shear modulus of 29.6 GPa."]}, "run_times": {"this_calculation": ["r²SCAN+rVV10 relaxation in a fixed cell for the elastic constants, 3 runs (54 atoms, 6×6×6 k-mesh): from 6.7 min (3 steps) to 31 min (7 steps) on 16 vCPUs, summing to 67 min.", "HSE06+D3 relaxation in a fixed cell for the elastic constants, 2 runs (54 atoms, 4 k-points, 7 steps): 17 to 41 min each on 32 vCPUs.", "r²SCAN+rVV10 single point for the elastic constants, 2 runs (54 atoms, 4 k-points): 25 to 26 s each on 4 vCPUs (AMD EPYC).", "r²SCAN+rVV10 single point for the elastic constants, 2 runs (54 atoms, 6×6×6 k-mesh): 9.8 to 10 min each on 16 vCPUs (Intel Xeon).", "Together these used 54 vCPU-hours."]}}